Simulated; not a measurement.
{"formula": "NiOTe", "space_group": "P4/nmm", "property": "magnetic moments under pressure", "method": {"name": "r²SCAN, from cells of slightly less and more volume with the shape and atoms relaxed, at 0 K", "program": "dft", "known_error": "In our tests of r²SCAN on three strongly magnetic metals, the net moment's fall with pressure was within 12% of the measured one in two of them, but three times too small in YFe₂, and in 29 crystals whose d ln m/d ln V was 1 or more, another meta-GGA found no magnetic order in half, and typically differed by a factor of two in the rest."}, "notes": ["The values leave out spin–orbit coupling.", "The remaining notes are on the crystal's structure and ground state.", "Without a U, r²SCAN can turn an insulating oxide or halide with moments into a metal.", "r²SCAN can give a metal moments that are too large, or that the real one lacks, and can choose the wrong order."], "structure": {"origin_choice": 2, "cell": {"a": 3.99, "c": 6.607}, "sites": [["Ni", "2c", 0.25, 0.25, 0.0514], ["O", "2a", 0.75, 0.25, 0], ["Te", "2c", 0.25, 0.25, 0.4446]], "relaxed_in": "r²SCAN", "starting_structure": "a calculated one from the Alexandria database"}, "values": {"log_moment_slope_with_log_volume": 0.33, "hydrostatic_bulk_modulus_GPa": 56.8}, "ground_state": {"method": "r²SCAN", "program": "dft", "energy_above_hull_meV_per_atom": 278, "magnetic_order": "antiferromagnetic"}, "notes_on_the_results": {"notes": ["With 2% less and more volume (steps of 0.02 in ln V), and the shape and atoms relaxed, in the same magnetic order, the pressure changes by +1.15 and −1.13 GPa, which is a bulk modulus of 56.8 GPa. Each 1% of volume changes a by 0.05% and c by 0.90%.", "The integral of the spin density's size, which is 0.61 μB per atom, changes by −0.78% when squeezed and by +0.54% when stretched, so d ln m/d ln V is 0.33."]}, "run_times": {"this_property": ["r²SCAN relaxation in a fixed cell, 5 runs (12 atoms, 486 k-points, spin-polarised): from 12 s (1 step) to 23 s (4 steps) on 16 vCPUs (AMD EPYC), summing to 89 s."]}}